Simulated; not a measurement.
{"formula": "La3Sb2Se", "space_group": "Fddd", "property": "orbital make-up of the electronic states", "method": {"name": "r²SCAN+rVV10, with Löwdin's projections of the states", "program": "our DFT code", "known_error": "In our tests on 61 crystals, our DFT code and VASP agreed within 0.05 eV on a centre and 1 point on a share nine times in ten, but another choice of orbitals often changes a share by 10 to 60% of itself, and typically moves a centre by 0.1 eV, or by 0.3 for an early metal's d and 0.7 for a metal's p."}, "notes": ["Our DFT code projects the states on free atoms' orbitals, made orthogonal by Löwdin's method, and our own script averages over energy, so counts and shares are approximate.", "A shell's centre is the mean energy of the middle 80% of its filled states, over all its element's atoms, and its marks are the means around their 10% and 90% points. Its count includes its share of the bonds, so a formally empty shell has one too.", "Energies are from the Fermi level, and states are counted down to −12 eV, or −17 for La 5d, Sb 5s, Sb 5p and Se 4p. A shell may have gaps between its marks, so its centre is a mean and needn't be a level. Weight in a distant band can pull a mark far out, and the centre too.", "Densities of states are of both spins, and are converged to about 5%, except beside narrow peaks and in dips. Those at the Fermi level are averaged over about 0.1 eV, so beside a steep edge they take in its tail.", "The rest of the states lies in shells that aren't named, such as most elements' outer s, or in no orbital, as between the atoms. Most metals' empty p shells aren't projected on, so their neighbours' counts and shares take in part of that weight.", "The d shell of La is wide enough to take in part of the neighbours' states, so its weight in the filled states and at the Fermi level can be too high.", "The f shell of La is empty in the free atom, so its count is mixed in from other states, and its weight in the filled states and at the Fermi level depends much on the projection.", "These states are calculated without spin–orbit coupling, which would split Sb 5p and Se 4p."], "values": {"filled_shells": {"La 5d": {"electrons_per_atom": 2.0, "centre_eV": null, "lower_mark_eV": null, "upper_mark_eV": -0.8}, "La 4f": {"electrons_per_atom": 0.2, "centre_eV": -2.02, "lower_mark_eV": -4.6, "upper_mark_eV": -0.3}, "Sb 5s": {"electrons_per_atom": 1.5, "centre_eV": -9.15, "lower_mark_eV": -9.5, "upper_mark_eV": -8.8}, "Sb 5p": {"electrons_per_atom": 3.7, "centre_eV": -2.34, "lower_mark_eV": -3.2, "upper_mark_eV": -1.6}, "Se 4p": {"electrons_per_atom": 4.6, "centre_eV": -4.16, "lower_mark_eV": -4.5, "upper_mark_eV": -3.2}}, "states_at_the_fermi_level_per_eV_per_atom": 0.34, "mean_states_per_eV_per_atom_in_ranges_from_the_fermi_level": {"−1.5 to 0 eV": 0.17, "−0.3 to 0 eV": 0.28, "0 to 0.3 eV": 0.43, "0 to 1.5 eV": 0.96}, "shares_at_the_fermi_level_percent": {"La 5d": 73, "La 4f": 12, "Sb 5p": 8, "Se 4p": 2, "the rest": 4}, "states_at_the_fermi_level_per_eV_per_atom_of_its_element": {"La 5d": 0.49, "La 4f": 0.084, "Sb 5s": 0.002, "Sb 5p": 0.081, "Se 4p": 0.044}}, "structure": {"origin_choice": 2, "cell": {"a": 9.028, "b": 12.77, "c": 27.104}, "sites": [["La", "16e", 0.3684, 0.125, 0.125], ["La", "32h", 0.1222, 0.3725, 0.2096], ["Sb", "16g", 0.125, 0.125, 0.3757], ["Sb", "16g", 0.125, 0.125, 0.5425], ["Se", "16g", 0.125, 0.125, 0.0416]], "relaxed_in": "r²SCAN+rVV10", "starting_structure": "a calculated one from the Alexandria database"}, "ground_state": {"method": "r²SCAN+rVV10", "program": "our DFT code", "energy_above_hull_meV_per_atom": 0, "magnetic_order": "none"}, "notes_on_the_results": {"notes": ["Part of La 5d lies far down, among the s bands, which pull its lower mark down to −7.6 eV, and can pull its centre too, which comes out at −2.87 eV, so neither is given as a value.", "Within 1.5 eV of the Fermi level the density of states, per eV and atom and averaged over about 0.1 eV, is highest (3.94) at the upper end of that range. Within 1.5 eV of the Fermi level it is lowest (0.021) at −1.00 eV."]}, "run_times": {"this_property": ["Our DFT code, r²SCAN+rVV10 single point with density of states (24 atoms, 5×5×5 k-mesh, 9×9×9 k-mesh for the density of states): 6.5 min on 16 vCPUs (Intel Xeon)."]}}